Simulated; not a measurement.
{"formula": "TmVO4", "space_group": "I4_1/amd", "property": "phonon spectrum", "method": {"name": "harmonic phonons by finite displacements in r²SCAN", "program": "Our DFT code for the forces and phonopy 4.13 for the interpolation, with our own scripts for the force constants and sums", "known_error": "In our tests of r²SCAN on insulators without moments, the highest optical frequency at Γ, without any longitudinal shift, was typically 1.3% from the measured one (91 crystals) and the entropy at 298 K 1.2% (62), with nine in ten within about 6 and 4%, but one soft polar mode was 30% too low."}, "notes": ["The force constants are from frozen waves at 4 distinct wavevectors, on a superlattice that is at least 11 Å across.", "The LO–TO splitting is from Born charges and ε∞ found by perturbation theory in our DFT code with r²SCAN.", "The optical frequencies at Γ are without the shift of the longitudinal modes.", "The sums over the modes are given whether or not the crystal survives to each temperature, and leave out anharmonicity and thermal expansion.", "The sums also lack the part of the 4f electrons that are held in the core.", "An instability between the calculated wavevectors could be missed, as could a weak one to a uniform strain.", "The Debye temperature is that of a Debye spectrum with the same mean frequency, and can lie far from the usual one, which rests on the sound waves.", "The dispersion's lines are in the reciprocal axes of the conventional cell, and run from Γ up to the wave that doubles the primitive cell. A point with * is interpolated, which is least sure for the lowest branches, and can make a real mode imaginary. At ζ = 0 the longitudinal modes have their shift for that direction.", "Wavevectors q are in the reciprocal axes of the conventional cell.", "Our tests of these vibrations against measurement had no crystal with a partly filled 4f shell in the core.", "The remaining notes are on the crystal's structure and ground state.", "Tm is calculated as trivalent, with its 4f electrons held in the core, so their moment and levels are left out. Its PAW file is pslibrary's, regenerated with an added f projector that was set by agreement with VASP.", "Tm's empty 4f level may really lie below the conduction band, and narrow the gap.", "The gap in r²SCAN is usually too narrow, unless a real 4f level lies inside it."], "structure": {"origin_choice": 2, "cell": {"a": 7.026, "c": 6.214}, "sites": [["Tm", "4a", 0, 0.75, 0.125], ["V", "4b", 0, 0.25, 0.375], ["O", "16h", 0, 0.0639, 0.199]], "relaxed_in": "r²SCAN", "starting_structure": "a calculated one from the Materials Project"}, "values": {"has_imaginary_modes": false, "highest_frequency_cm-1": 982, "optical_frequencies_at_gamma_cm-1": [96, 112, 112, 120, 161, 161, 184, 184, 188, 197, 249, 249, 252, 252, 266, 270, 316, 316, 357, 384, 398, 398, 455, 460, 497, 800, 800, 830, 844, 859, 859, 908, 927], "highest_longitudinal_frequency_at_gamma_cm-1": 976, "frequencies_at_zone_boundary_cm-1": {"q = (0, 0, 1)": [56, 56, 101, 101, 116, 116, 166, 166, 193, 193, 199, 199, 235, 235, 257, 257, 266, 266, 293, 293, 295, 295, 382, 382, 416, 416, 492, 492, 793, 793, 871, 871, 906, 906, 920, 920], "q = (1/2, 0, 1/2)": [73, 89, 111, 117, 128, 134, 136, 160, 167, 170, 199, 202, 234, 251, 257, 260, 274, 289, 301, 315, 332, 335, 348, 368, 398, 426, 463, 516, 810, 812, 815, 853, 864, 910, 914, 975], "q = (1/2, 1/2, 0)": [81, 81, 116, 116, 137, 137, 161, 161, 178, 178, 196, 196, 211, 211, 259, 259, 267, 267, 310, 310, 339, 339, 343, 343, 436, 436, 477, 477, 821, 821, 850, 850, 904, 904, 928, 928]}, "dispersion_cm-1": {"(ζ, 0, 0)": {"ζ = 0": [0, 0, 0, 96, 112, 112, 120, 161, 161, 184, 188, 197, 215, 249, 252, 252, 266, 270, 280, 316, 316, 357, 384, 398, 398, 455, 460, 497, 800, 830, 844, 859, 859, 908, 927, 948], "ζ = 1/2*": [49, 63, 100, 109, 128, 133, 143, 159, 177, 182, 189, 205, 215, 235, 251, 256, 258, 276, 279, 308, 331, 341, 347, 393, 409, 445, 465, 498, 799, 825, 846, 867, 889, 906, 916, 943], "ζ = 1": [56, 56, 101, 101, 116, 116, 166, 166, 193, 193, 199, 199, 235, 235, 257, 257, 266, 266, 293, 293, 295, 295, 382, 382, 416, 416, 492, 492, 793, 793, 871, 871, 906, 906, 920, 920]}, "(ζ, ζ, 0)": {"ζ = 0": [0, 0, 0, 96, 112, 112, 120, 161, 161, 184, 188, 197, 215, 249, 252, 252, 266, 270, 280, 316, 316, 357, 384, 398, 398, 455, 460, 497, 800, 830, 844, 859, 859, 908, 927, 948], "ζ = 1/4*": [43, 67, 89, 110, 111, 126, 127, 162, 173, 184, 189, 203, 213, 228, 253, 253, 270, 280, 283, 314, 321, 342, 378, 379, 403, 456, 460, 493, 807, 829, 843, 859, 878, 910, 918, 946], "ζ = 1/2": [81, 81, 116, 116, 137, 137, 161, 161, 178, 178, 196, 196, 211, 211, 259, 259, 267, 267, 310, 310, 339, 339, 343, 343, 436, 436, 477, 477, 821, 821, 850, 850, 904, 904, 928, 928]}, "(0, 0, ζ)": {"ζ = 0": [0, 0, 0, 96, 112, 112, 120, 161, 161, 184, 184, 188, 249, 249, 252, 252, 266, 270, 305, 316, 316, 357, 384, 398, 398, 460, 462, 497, 800, 800, 844, 859, 859, 908, 927, 976], "ζ = 1/2*": [61, 61, 85, 85, 118, 138, 141, 141, 155, 201, 201, 211, 220, 253, 253, 271, 279, 301, 301, 323, 323, 331, 350, 350, 385, 428, 466, 526, 809, 809, 824, 851, 851, 909, 917, 979], "ζ = 1": [56, 56, 101, 101, 116, 116, 166, 166, 193, 193, 199, 199, 235, 235, 257, 257, 266, 266, 293, 293, 295, 295, 382, 382, 416, 416, 492, 492, 793, 793, 871, 871, 906, 906, 920, 920]}}, "density_of_states": {"bin_width_cm-1": 50, "percent_of_modes": [1, 6, 13, 13, 7, 14, 9, 6, 4, 4, 2, 0, 0, 0, 0, 0, 9, 4, 7, 2]}, "mean_frequency_cm-1": 388, "mean_frequency_by_element_cm-1": {"Tm": 132, "V": 436, "O": 440}, "debye_temperature_of_the_mean_frequency_K": 745, "widest_gap_cm-1": 267, "branch_groups": [{"branches": 28, "range_cm-1": [0, 526], "kinetic_energy_percent": {"O": 64, "Tm": 21, "V": 15}}, {"branches": 8, "range_cm-1": [793, 982], "kinetic_energy_percent": {"O": 77, "V": 22}}], "zero_point_energy_meV_per_atom": 72.2, "vibrational_free_energy_meV_per_atom": {"50 K": 72, "100 K": 70, "200 K": 61, "298 K": 44, "600 K": -44, "1000 K": -213}, "vibrational_entropy_J_per_K_mol_atoms": {"50 K": 1.3, "100 K": 5.1, "200 K": 13.3, "298 K": 20.0, "600 K": 34.5, "1000 K": 46.5}, "isochoric_heat_capacity_J_per_K_mol_atoms": {"50 K": 3.0, "100 K": 8.5, "200 K": 15.1, "298 K": 18.4, "600 K": 22.6, "1000 K": 24.0}, "isochoric_specific_heat_at_298_K_J_per_g_K": 0.389, "mean_on_site_force_constant_N_per_m": {"Tm": 216, "V": 826, "O": 254}, "rms_displacement_along_one_axis_at_298_K_Å": {"Tm": 0.067, "V": 0.065, "O": 0.093}, "rms_displacement_along_one_axis_at_0_K_Å": {"Tm": 0.03, "V": 0.036, "O": 0.06}, "rms_displacement_by_axis_at_298_K_Å": {"Tm": {"c": 0.064, "perpendicular to c": 0.068}, "V": {"c": 0.058, "perpendicular to c": 0.068}, "O": {"c": 0.085, "perpendicular to c": 0.097}}}, "measured": ["The measured highest Raman-active phonon that isn't an LO mode is 898 cm⁻¹, at 77 K, by Raman scattering, on a single crystal (Sun, thesis, 1993).", "A measured frequency includes anharmonicity, which a harmonic one leaves out, and a mode that the measurement doesn't see can lie higher.", "Measured: highest zone-centre phonon 894 cm⁻¹ (Raman)."], "ground_state": {"method": "r²SCAN", "program": "our DFT code", "energy_above_hull_meV_per_atom": 0, "magnetic_order_without_4f_moments": "none"}, "notes_on_the_results": {"notes": ["The zone's boundary is listed only where a wave doubles the cell. The softest mode there has 67% of its kinetic energy on Tm, 17% on O and 17% on V, and moves the atoms mostly perpendicular to c."]}, "run_times": {"this_property": ["Our DFT code, r²SCAN single point, 9 runs (12 atoms, 128 k-points): 10 to 28 s each on 4 vCPUs (AMD EPYC), summing to 3.7 min.", "Our DFT code, r²SCAN single point, 19 runs (24 atoms, 64 k-points): 16 to 26 s each on 16 vCPUs, summing to 5.8 min.", "Our DFT code, r²SCAN DFPT permittivity and Born charges with their ground state (12 atoms, 4×4×4 k-mesh): 91 s on 4 vCPUs (AMD EPYC).", "phonopy, phonon spectrum and thermal properties from given force constants (12 atoms): 4 s on 4 vCPUs (Intel Xeon).", "phonopy, phonon density of states from given force constants (12 atoms): 4 s on 4 vCPUs (Intel Xeon).", "phonopy, phonon dispersion from given force constants (12 atoms): 2 s on 4 vCPUs (Intel Xeon).", "Together these used 1.9 vCPU-hours."]}}